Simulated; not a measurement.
{"formula": "HfTiAuN", "space_group": "Cmcm", "property": "orbital make-up of the electronic states", "method": {"name": "r²SCAN, with Löwdin's projections of the states", "program": "our DFT code", "known_error": "In our tests on 61 crystals, our DFT code and VASP agreed within 0.05 eV on a centre and 1 point on a share nine times in ten, but another choice of orbitals often changes a share by 10 to 60% of itself, and typically moves a centre by 0.1 eV, or by 0.3 for an early metal's d and 0.7 for a metal's p."}, "notes": ["Our DFT code projects the states on free atoms' orbitals, made orthogonal by Löwdin's method, and our own script averages over energy, so counts and shares are approximate.", "A shell's centre is the mean energy of the middle 80% of its filled states, over all its element's atoms, and its marks are the means around their 10% and 90% points. Its count includes its share of the bonds, so a formally empty shell has one too.", "What a shell has below the lowest energy that is counted, as in the 2s bands of N, O and F, is left out, so its count can be short.", "Energies are from the Fermi level, and states are counted down to −12 eV. A shell may have gaps between its marks, so its centre is a mean and needn't be a level. Weight in a distant band can pull a mark far out, and the centre too.", "Densities of states are of both spins, and are converged to about 5%, except beside narrow peaks and in dips. Those at the Fermi level are averaged over about 0.1 eV, so beside a steep edge they take in its tail.", "The rest of the states lies in shells that aren't named, such as most elements' outer s, or in no orbital, as between the atoms. Most metals' empty p shells aren't projected on, so their neighbours' counts and shares take in part of that weight.", "These states are calculated without spin–orbit coupling, which would split Au 5d and Hf 5d."], "values": {"filled_shells": {"Hf 5d": {"electrons_per_atom": 2.9, "centre_eV": -3.15, "lower_mark_eV": -6.7, "upper_mark_eV": -0.5}, "Ti 3d": {"electrons_per_atom": 2.7, "centre_eV": -2.66, "lower_mark_eV": -6.2, "upper_mark_eV": -0.5}, "Au 5d": {"electrons_per_atom": 9.5, "centre_eV": -5.25, "lower_mark_eV": -6.6, "upper_mark_eV": -3.7}, "N 2p": {"electrons_per_atom": 4.1, "centre_eV": -5.5, "lower_mark_eV": -6.9, "upper_mark_eV": -4.1}}, "states_at_the_fermi_level_per_eV_per_atom": 0.28, "mean_states_per_eV_per_atom_in_ranges_from_the_fermi_level": {"−1.5 to 0 eV": 0.57, "−0.3 to 0 eV": 0.34, "0 to 0.3 eV": 0.26, "0 to 1.5 eV": 0.51}, "shares_at_the_fermi_level_percent": {"Ti 3d": 39, "Hf 5d": 36, "Au 5d": 4, "N 2p": 3, "the rest": 18}, "states_at_the_fermi_level_per_eV_per_atom_of_its_element": {"Hf 5d": 0.41, "Ti 3d": 0.44, "Au 5d": 0.048, "N 2p": 0.034}}, "structure": {"cell": {"a": 3.122, "b": 17.064, "c": 4.313}, "sites": [["Hf", "4c", 0, 0.1122, 0.25], ["Ti", "4c", 0, 0.2837, 0.25], ["Au", "4c", 0, 0.4503, 0.25], ["N", "4c", 0, 0.7024, 0.25]], "relaxed_in": "r²SCAN", "starting_structure": "a calculated one from the Open Quantum Materials Database"}, "ground_state": {"method": "r²SCAN", "program": "our DFT code", "energy_above_hull_meV_per_atom": 0, "magnetic_order": "none"}, "notes_on_the_results": {"notes": ["Within 1.5 eV of the Fermi level the density of states, per eV and atom and averaged over about 0.1 eV, is highest (0.90) at +1.25 eV. Within 1.5 eV of the Fermi level it is lowest (0.24) at +0.15 eV."]}, "run_times": {"this_property": ["Our DFT code, r²SCAN single point with density of states (8 atoms, 1,152 k-points, 6,615-point k-mesh for the density of states): 44 s on 16 vCPUs (AMD EPYC)."]}}